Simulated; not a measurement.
{"formula": "Rb4Mg3H10", "space_group": "Cmce", "property": "point defect", "of": {"defect": "Cu on Mg's site", "site": ["Mg", "8f", 0, 0.1239, 0.844]}, "method": {"name": "HSE06 supercell at one k-point, with the atoms held where r²SCAN left them after a search in PBEsol, and corrected for its size", "program": "VASP 6.6.1, with our DFT code for the band gap and the permittivities, and pydefect 0.10.1 for the correction", "known_error": "Twelve levels of V to Ni in five semiconductors, none an oxide or halide, lay 0.2 eV too near the valence band on average and up to 0.75."}, "notes": ["VASP then ran HSE06 on five of the defect's structures and on the perfect cell, with the atoms held. Those are the states that were stable in r²SCAN or might become so, with any other spin that lay lowest in PBEsol but that neither of the two could hold, and the hybrid hasn't tested any other charge. The valence-band top is the perfect cell's highest level, moved by r²SCAN's step from its k-point to the true top, and the gap of 4.5 eV is HSE06's by our DFT code.", "Where Cu has a partly filled d or f shell, its levels are less sure, since its structures and spins come from semilocal functionals, and a hybrid too can misplace such a shell.", "The remaining notes are on the crystal's structure and ground state.", "The gap in r²SCAN is typically 20 to 30% too narrow, by our tests."], "caution": "Some of these results are doubtful; see the notes after them.", "values": {"host_band_gap_eV": 4.46, "stable_charges": [3, 1, -1], "further_charges_may_be_stable": true, "transition_levels": [{"charges": "+3/+1", "above_valence_band_eV": 0.67, "below_conduction_band_eV": 3.8}, {"charges": "+1/-1", "above_valence_band_eV": 2.44, "below_conduction_band_eV": 2.03}]}, "structure": {"cell": {"a": 6.004, "b": 14.091, "c": 13.393}, "sites": [["Rb", "8f", 0, 0.04, 0.3611], ["Rb", "8f", 0, 0.243, 0.1042], ["Mg", "4a", 0, 0, 0], ["Mg", "8f", 0, 0.1239, 0.844], ["H", "8e", 0.25, 0.3856, 0.25], ["H", "8f", 0, 0.0252, 0.1447], ["H", "8f", 0, 0.2426, 0.3554], ["H", "16g", 0.2135, 0.0988, 0.9616]], "relaxed_in": "r²SCAN", "starting_structure": "a calculated one from the Materials Project"}, "ground_state": {"method": "r²SCAN", "program": "our DFT code", "energy_above_hull_meV_per_atom": 0, "magnetic_order": "none"}, "notes_on_the_results": {"notes": ["Charges from +3 to −3 were calculated, in a supercell of 102 atoms whose images lie 11.4 Å apart. There, at one mean-value k-point, away from Γ, VASP relaxed 25 defect structures with PBEsol, and then, with r²SCAN, the best at each charge that the defect held. A relaxation stops, often at its first step in the second functional, once it is predicted to gain under 4 meV more in the first or 8 meV in the second, and that gain is counted. One that runs out of steps may have up to 50 meV left. The size correction (after Kumagai and Oba) uses a static permittivity of 6.8 to 10.8 by axis. Of two sites it is on the one that is lowest at a charge of −1, by 0.09 eV in PBEsol. Its other charges were started only there, and on another site its levels may differ.", "As the Fermi level rises through the gap, the defect's charge goes from +3 to +1, then −1. (+3/+1) lies 0.67 eV above the valence-band top and 3.80 eV below the conduction-band bottom. It takes more than one electron at once, but there the charge +2 lies 0.08 eV higher, so near that a negative U isn't shown. (+1/−1) lies 2.44 eV above the valence-band top and 2.03 eV below the conduction-band bottom. It takes more than one electron at once, but there the charge 0 lies 0.06 eV higher, so near that a negative U isn't shown.", "Counting from the valence-band top, the study from r²SCAN's energies, in the same gap, has (+3/+1) at 0.68 eV; (+1/0) at 2.35 eV; (0/−1) at 2.49 eV.", "At a charge of −1, it has 4 H at 1.63 to 1.79 Å, where Mg had 6 H at 1.89 to 2.11 Å (of which 2 H are now 3.02 to 3.13 Å away), and lies 0.6 Å off the site. At a charge of +1, it has 5 H at 1.60 to 1.72 Å, where Mg had 6 H at 1.89 to 2.11 Å (of which 1 H is now 2.99 Å away), and lies 0.7 Å off the site, and one H atom has moved 1.3 Å towards the defect's site, and two H have formed a bond of 0.82 Å. At a charge of +3, it has 6 H at 1.55 to 1.92 Å, where Mg had 6 H at 1.89 to 2.11 Å, and lies 0.4 Å off the site, and 2 H atoms have moved 1.9 Å towards the defect's site, and two H have formed a bond of 0.86 Å.", "No charge more positive than +3 was calculated, though it may reach one, so a level may be missing. Each charge's spin was chosen at a k-point that splits degenerate levels, and in PBEsol unless another came close there, so a higher one may be the true one. Only the nearest neighbours are listed, so longer bonds may be left out.", "HSE06 often makes so wide a gap too narrow, by a few tenths of an eV or, in the widest, by over 2 eV, so levels may lie further from one edge or both than is given, and one just inside the true gap may be missed."]}, "run_times": {"this_property": ["Our DFT code, r²SCAN single point (34 atoms, 16 k-points): 17 s on 4 vCPUs (Intel Xeon).", "Our DFT code, HSE06 single point with band energies (34 atoms, 12 k-points, bands at 4 k-points): 3.0 min on 16 vCPUs (Intel Xeon).", "Our DFT code, r²SCAN single point with band energies (34 atoms, 40 k-points, bands at 4 k-points): 16 s on 16 vCPUs (Intel Xeon).", "Our DFT code, r²SCAN DFPT Γ-point phonons, permittivity and Born charges with their ground state (34 atoms, 16 k-points, further k-points of its own for the field's response): 1.7 min on 16 vCPUs (Intel Xeon).", "pydefect, finite-size charge corrections, 31 runs: 2 to 4 s each on 4 vCPUs (AMD EPYC), summing to 90 s.", "Its runs, timed or not, include those on the perfect crystal, and the semilocal search for the defect's structures."]}}